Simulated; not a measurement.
{"formula": "Sr2PbMnO6", "space_group": "P2_1/c", "property": "effective masses", "method": {"name": "r²SCAN+U without spin–orbit coupling or phonons, as the bare bands' conductivity masses, averaged over each edge's carriers at 300 K", "program": "The DFT code and BoltzTraP2 26.3.1"}, "notes": ["A carrier's mass is the harmonic mean over directions.", "The distance to the next band is the least at one k-point, among the states within 0.1 eV of the edge.", "A density-of-states mass is that of one band with both spins which would hold as many carriers.", "The moments are held in their order, which a real crystal may have lost at 300 K. Another order, even of nearly the same energy, can halve or double a heavy mass.", "These masses can depend strongly on the U, and with the same U two codes differed by a quarter in one of our tests. Real carriers in such a crystal may hop as small polarons, which are left out.", "Coordinates of k are in the reciprocal axes of the conventional cell.", "The remaining notes are on the crystal's structure and ground state.", "In our tests on oxides, the gap in r²SCAN with a U missed measured ones by 0.5 eV on average, and was about as often too wide as too narrow.", "r²SCAN+U can choose the wrong magnetic order, or give one to a crystal that really has none."], "caution": "Some of these results are doubtful; see the notes after them.", "values": {"electron_mass_mₑ": 0.78, "electron_masses_by_direction_mₑ": {"along b": 0.71, "at 5° from c": 0.78, "at 5° from the normal to the bc plane": 0.86}, "electron_density_of_states_mass_mₑ": 0.62, "effective_density_of_conduction_states_at_300_K_per_cm3": 1.2e+19, "conduction_bottom_at": "Γ", "distance_to_the_next_conduction_band_of_its_spin_eV": 0.0, "distance_to_the_conduction_bottom_of_the_other_spin_eV": 0.75, "hole_mass_mₑ": 4.6, "hole_masses_by_direction_mₑ": {"at 14° from a": 4.1, "along b": 4.4, "at 14° from the normal to the ab plane": 5.3}, "hole_density_of_states_mass_mₑ": 7.5, "effective_density_of_valence_states_at_300_K_per_cm3": 5.1e+20, "valence_top_at": "zone-boundary point k = (0, 0, 0.5)", "distance_to_the_next_valence_band_of_its_spin_eV": 0.0, "distance_to_the_valence_top_of_the_other_spin_eV": 0.03}, "structure": {"cell": {"a": 5.677, "b": 5.657, "c": 9.78, "beta": 125.17}, "sites": [["Sr", "4e", 0.257, 0.028, 0.7512], ["Pb", "2a", 0, 0, 0], ["Mn", "2d", 0.5, 0, 0.5], ["O", "4e", 0.1968, 0.0117, 0.2652], ["O", "4e", 0.2704, 0.7051, 0.036], ["O", "4e", 0.3342, 0.2325, 0.0367]], "relaxed_in": "r²SCAN+U (U = 1.7 eV on Mn)", "starting_structure": "a calculated one from the Alexandria database"}, "ground_state": {"method": "r²SCAN+U", "program": "dft", "energy_above_hull_meV_per_atom": 50, "magnetic_order": "ferromagnetic"}, "notes_on_the_results": {"notes": ["Two bands of one spin meet at the valence top, to within 5 meV.", "HSE06 puts the valence top at zone-boundary point k = (0.5, 0, 0), so the holes' masses may differ from these."], "on_the_method": {"known_error": "We have no test on magnets or on bands as narrow as its holes', whose masses depend strongly on the functional and the U, and whose real carriers often hop as small polarons."}}, "run_times": {"this_property": ["r²SCAN+U single point with band energies, 6 runs (20 atoms, 160 k-points, spin-polarised): from 11 s (bands at 1 k-point) to 81 s (bands at 298 k-points) on 16 vCPUs, summing to 5.5 min.", "BoltzTraP2, band interpolation and Boltzmann transport (20 atoms, 21 bands, 575 irreducible k-points): 8 s on 4 vCPUs (AMD EPYC).", "Together these used 89 vCPU-minutes."]}}